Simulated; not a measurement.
{"formula": "BaAuSbTe3", "space_group": "P2_1/m", "property": "surface energy and band edges", "of": {"face": "(1 0 -1)", "termination": "Ba, with Te at 1.12 Å beneath it as cut"}, "method": {"name": "r²SCAN+rVV10 on a slab, with HSE06 for the band edges that are marked so", "program": "dft", "known_error": "In our tests on ten faces, ionisation energies were on average 0.4 eV off in HSE06 and 0.8 in r²SCAN, and up to 1.1 and 1.7 too low (MgO), and seven faces' affinities 0.3 and 0.4 eV off on average, and up to 0.9 and 1.2; the surface energy is untested."}, "notes": ["The cut breaks 11.3 Ba–Te (3.55 to 3.69 Å) bonds per nm², for the two new faces together.", "The slab is bare and stoichiometric. A learned potential (PET-OMat) chose its cut and starting positions, from which r²SCAN+rVV10 relaxed it, with its middle held. A reconstruction may have been missed.", "The remaining notes are on the crystal's structure and ground state.", "The ground state's two gaps alone don't show whether spin–orbit coupling has inverted the bands.", "Without spin–orbit coupling, a narrow gap in r²SCAN+rVV10 of a compound of Sb, Te, Hg or Tl can be too wide as well as too narrow.", "With spin–orbit coupling a gap in r²SCAN+rVV10 is usually too narrow, unless the bands are inverted, so it needn't be nearer the real one than the gap without."], "caution": "Some of these results are doubtful; see the notes after them.", "structure": {"cell": {"a": 9.136, "b": 4.484, "c": 9.882, "beta": 102.77}, "sites": [["Ba", "2e", 0.177, 0.25, 0.2611], ["Au", "2e", 0.0686, 0.25, 0.5811], ["Sb", "2e", 0.6643, 0.25, 0.1428], ["Te", "2e", 0.114, 0.25, 0.8793], ["Te", "2e", 0.5605, 0.25, 0.8323], ["Te", "2e", 0.7489, 0.25, 0.4644]], "relaxed_in": "r²SCAN+rVV10", "starting_structure": "a calculated one from the Alexandria database", "slab": {"atoms": 36, "thickness_A": 22.2, "surface_cell": {"a": 4.48, "b": 11.88, "gamma": 90.0}}}, "values": {"surface_energy_J_per_m2": 0.45, "ionisation_energy_eV": 2.99, "electron_affinity_eV": 2.52, "ionisation_energy_hse06_eV": 3.18, "electron_affinity_hse06_eV": 2.4, "gap_at_face_eV": 0.47, "tensile_surface_stress_averaged_over_directions_N_per_m": -0.2, "outer_atoms_move_out_from_slab_middle_A": {"Ba": -0.41}}, "ground_state": {"method": "r²SCAN+rVV10", "program": "dft", "energy_above_hull_meV_per_atom": 65, "magnetic_order": "none"}, "notes_on_the_results": {"notes": ["The values leave out spin–orbit coupling, which takes the crystal's gap from 0.47 to 0.32 eV, and can move both band edges. If it inverts the bands, the real face may have states that cross the gap."]}, "run_times": {"this_property": ["The learned potential PET-OMat, first guess at the structure, which DFT may not use (12 atoms): 11 s on 4 vCPUs (AMD EPYC).", "The learned potential PET-OMat, screening and relaxations of candidate slabs, 3 runs (at most 128 atoms): from 55 s (1 face) to 4.7 min (15 faces) on 16 vCPUs, summing to 6.6 min.", "r²SCAN+rVV10 relaxation in a fixed cell, 8 runs (cell with vacuum): from 29 s (36 atoms, 15 k-points, 5 steps) to 11 min (60 atoms, 9 k-points, 21 steps) on 16 vCPUs, summing to 18 min.", "r²SCAN+rVV10 single point, 14 runs: from 9 s (12 atoms, 112 k-points) to 93 s (60 atoms, 9 k-points, cell with vacuum) on 16 vCPUs, summing to 6.3 min.", "r²SCAN+rVV10 single point (24 atoms, 8 k-points, cell with vacuum): 14 s on 4 vCPUs (AMD EPYC).", "r²SCAN+rVV10 single point with band energies, 4 runs (cell with vacuum): from 38 s (36 atoms, 28 k-points, bands at 21 k-points) to 7.5 min (60 atoms, 9 k-points, bands at 14 k-points) on 16 vCPUs, summing to 16 min.", "r²SCAN+rVV10 single point with band energies, 2 runs (12 atoms, 48 k-points, bands at 1 k-point): 8 to 9 s each on 4 vCPUs (AMD EPYC).", "HSE06 single point with band energies (12 atoms, 48 k-points, bands at 2 k-points): 24 s on 32 vCPUs (AMD EPYC).", "HSE06 single point, 4 runs (cell with vacuum): from 83 s (24 atoms, 8 k-points) to 3.8 min (36 atoms, 4 k-points) on 16 vCPUs (Intel Xeon), summing to 10 min.", "Together these used 15 vCPU-hours.", "These runs were for 4 cuts of its faces together."]}}